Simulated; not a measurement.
{"formula": "RbCdFeBr5", "space_group": "C2/c", "property": "relaxed structure and formation energy", "method": {"name": "r²SCAN+U+rVV10 (U = 2.5 eV on Fe)", "program": "dft", "known_error": "On oxides and halides with a U in our tests, it missed measured formation enthalpies by 0.03 eV per atom and volumes by 2% on average. Its competing phases and elements may have used any of our builds. Put on one zero, their energies agreed within 0.13 meV per atom in nine of ten, but about one magnetic run in fifty ended in another state."}, "notes": ["A learned potential took the relaxation's first steps, and DFT finished it. No distortion of lower symmetry was looked for, except any that an order of spins or orbitals brings, so the crystal may be unstable against one.", "The hull is built from a list of measured and predicted phases of these elements, in the same method. Most of those were relaxed by a learned potential and then loosely by DFT, which in a few left the potential's cell as it was.", "The energies of the metals with a U, and of O₂, F₂ and Cl₂, each have a shift that is fitted to measured formation enthalpies.", "A label such as Br1 counts that element's sites, in the structure's order.", "The formation energy is relative to bcc Rb, hcp Cd, Fe's fitted energy and solid Br₂.", "Our list of phases has no other structure of this formula, so none was compared.", "Its gap is called direct or indirect in the zone of the magnetic cell, which is twice as large as the crystal's primitive cell and folds its bands.", "In our tests on five chlorides and bromides, the gap in r²SCAN with a U was up to 1.5 eV too narrow.", "r²SCAN+U+rVV10 can choose the wrong magnetic order, or give one to a crystal that really has none."], "caution": "Some of these results are doubtful; see the notes after them.", "values": {"formation_energy_eV_per_atom": -1.171, "energy_above_hull_meV_per_atom": 58, "band_gap_eV": 2.69, "gap_is_direct": false, "least_direct_gap_eV": 2.79, "density_g_per_cm3": 4.2, "volume_Å3_per_atom": 32.3, "magnetic_order": "antiferromagnetic", "kind_of_order_is_decided_in_this_method": true, "net_moment_μB_per_formula_unit": 0.0, "dimensions_of_bonding": 3, "is_polar": false, "nearest_neighbours_Å": {"Fe–Br": 2.46, "Cd–Br": 2.64, "Rb–Br": 3.34}, "neighbours": {"Rb": "9 Br at 3.34 to 3.96 Å", "Cd": "6 Br (2 at 2.64, 2 at 2.81 and 2 at 2.92 Å) [CdBr₆ octahedron, uneven bonds, angles 83 to 97°]", "Fe": "4 Br (2 at 2.46 and 2 at 2.48 Å) [FeBr₄ tetrahedron, angles 101 to 115°]", "Br1": "2 Cd at 2.64 Å (134° apart) and 1 Rb at 3.36 Å", "Br2": "1 Fe at 2.46 Å, 1 Cd at 2.81 Å (Fe–Br–Cd 122°) and 2 Rb at 3.34 and 3.77 Å", "Br3": "1 Fe at 2.48 Å, 1 Cd at 2.92 Å (Fe–Br–Cd 131°) and 2 Rb at 3.44 and 3.96 Å"}, "lowest_mixture_of_other_formulas": [{"formula": "RbCdBr3", "space_group": "Pnma", "share_of_atoms": 0.625, "formation_energy_eV_per_atom": -1.463, "structure_is_from": "the Materials Project"}, {"formula": "FeBr2", "space_group": "P-3m1", "share_of_atoms": 0.375, "formation_energy_eV_per_atom": -0.838, "structure_is_from": "the Materials Project"}], "energy_above_that_mixture_meV_per_atom": 58}, "structure": {"cell": {"a": 9.199, "b": 12.371, "c": 9.744, "beta": 111.22}, "sites": [["Rb", "4e", 0, 0.3543, 0.25], ["Cd", "4a", 0, 0, 0], ["Fe", "4e", 0, 0.6848, 0.25], ["Br", "4e", 0, 0.0827, 0.25], ["Br", "8f", 0.1195, 0.204, 0.6102], ["Br", "8f", 0.1846, 0.4244, 0.951]], "relaxed_in": "r²SCAN+U+rVV10 (U = 2.5 eV on Fe)", "before_relaxation": {"source": "a calculated one from the Alexandria database", "space_group": "C2/c", "cell": {"a": 9.535, "b": 12.653, "c": 9.986, "beta": 112.6}, "sites": [["Rb", "4e", 0, 0.3503, 0.25], ["Cd", "4a", 0, 0, 0], ["Fe", "4e", 0, 0.6875, 0.25], ["Br", "4e", 0, 0.0801, 0.25], ["Br", "8f", 0.1135, 0.2041, 0.6156], ["Br", "8f", 0.183, 0.4235, 0.935]]}}, "notes_on_the_results": {"notes": ["Through its 6 Br, Cd shares corners with 2 Cd (Cd–Br–Cd 134°) and 4 Fe. Through its 4 Br, Fe shares corners with 4 Cd. That count leaves out Rb.", "Occupations of the d shells' natural orbitals, out of 1 for each spin, with U = 2.5 eV on Fe: Fe, majority 1.00 × 5 and minority 0.99, 0.11, 0.10, 0.06, 0.05.", "The electrons with a U may settle in several states, and this is the lowest that a search found in this cell."]}, "run_times": {"relaxation_and_ground_state": ["The learned potential PET-OMat, first guess at the structure, which DFT may not use (16 atoms): 6 s on 4 vCPUs (AMD EPYC).", "r²SCAN+U+rVV10 single point, 20 runs (spin-polarised): from 7 s (16 atoms, 3×3×3 k-mesh) to 40 s (16 atoms, 96 k-points) on 16 vCPUs, summing to 7.5 min.", "r²SCAN+U+rVV10 single point (16 atoms, 3×3×3 k-mesh, light settings): 29 s on 4 vCPUs (Intel Xeon).", "r²SCAN+U+rVV10 search for the lowest filling of the orbitals, 2 runs (spin-polarised, light settings): 2.1 min (32 atoms, 4 k-points) and 2.3 min (16 atoms, 9 k-points) on 4 vCPUs (Intel Xeon).", "r²SCAN+U+rVV10 relaxation (16 atoms, 3×3×3 k-mesh, spin-polarised, 6 steps): 38 s on 16 vCPUs (Intel Xeon).", "r²SCAN+U+rVV10 single point with band energies, 3 runs (32 atoms, 48 k-points, spin-polarised): from 35 s to 1.7 min (both of those: bands at 27 k-points) on 16 vCPUs, summing to 3.2 min.", "Together these used 3.3 vCPU-hours."]}}